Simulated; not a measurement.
{"formula": "Sr2PdGa10", "space_group": "I4/mmm", "property": "optical response and colour of a metal", "method": {"name": "r²SCAN", "program": "dft", "known_error": "In our tests on 21 metals, its reflectance near 633 nm missed the measured one by 4 percentage points in the median, but by 19 to 28 in copper, TiN and AuAl₂, and in an earlier test by 38 in VN."}, "notes": ["The spectrum is that of independent particles, without local fields or spin–orbit coupling. The free electrons' damping isn't calculated, but taken as 0.1 eV. The transitions between bands are smeared by 0.1 eV, and their lifetimes, which would smooth peaks and dips, are left out.", "A reflectance is a flat surface's at normal incidence, and the colour is that of its mirror reflection in daylight. They and ε are means over polarisations. The film is free-standing and has that mean ε, and the sunlight is AM1.5G. The sphere is far smaller than the wavelength, and a value for a range is a mean over photon energy. The dip is the lowest clear local minimum from 390 to 750 nm, and its place is only rough.", "The lowest plasmon is taken as the first energy at which ε₁ rises through zero with an ε₂ under 2, or under 5 if that zero is sharp. The strongest peak of energy loss can lie far higher. Over 8 eV ε₁ often grazes zero, so the plasmon can be many eV wide, and another zero could have counted. Its energy hasn't been tested against measurement."], "values": {"unscreened_plasma_energy_of_free_electrons_eV": 4.92, "least_unscreened_plasma_energy_over_polarisations_eV": 2.88, "polarisation_of_plasmon_and_onset": "across c", "lowest_plasmon_eV": 13.26, "interband_onset_eV": null, "reflectance_percent": {"450 nm": 58, "550 nm": 58, "633 nm": 58, "650 nm": 57}, "permittivity_at_633_nm": {"ε1": -1.0, "ε2": 23}, "dip_in_reflectance": {"wavelength_nm": 740, "reflectance_percent": 54}, "interband_ε2": {"0.5 eV": 58, "0.75 eV": 46, "1 eV": 36, "1.25 eV": 27, "1.5 eV": 19, "2 eV": 22, "3 eV": 18, "5 eV": 5.5}, "plasmonic_quality_−ε1/ε2_at_633_nm": 0.05, "colour_CIELAB": {"L*": 81, "a*": -1, "b*": 0, "C*": 1}, "sunlight_absorbed_by_an_opaque_piece_percent": 36, "daylight_through_a_10_nm_film_percent": 20, "width_of_hyperbolic_range_eV": 0.0, "absorption_of_a_small_sphere_in_water_um2_per_um3": {"400 to 700 nm": 12, "700 to 1350 nm": 5.3}, "mean_interband_ε2_from_800_to_2500_nm": 36}, "structure": {"cell": {"a": 4.402, "c": 26.82}, "sites": [["Sr", "4e", 0, 0, 0.1476], ["Pd", "2a", 0, 0, 0], ["Ga", "4d", 0, 0.5, 0.25], ["Ga", "4e", 0, 0, 0.3032], ["Ga", "4e", 0, 0, 0.3965], ["Ga", "8g", 0, 0.5, 0.0504]], "relaxed_in": "r²SCAN", "starting_structure": "a guess, made by putting other elements into another crystal's structure, and relaxing or resizing it with learned potentials"}, "ground_state": {"method": "r²SCAN", "program": "dft", "energy_above_hull_meV_per_atom": 0, "magnetic_order": "none"}, "notes_on_the_results": {"notes": ["The free electrons' plasma energy is 4.92 eV (5.7 across c and 2.9 along c). The plasmon is given for light polarised across c, where the crystal conducts best. With the transitions between bands, the lowest plasmon lies at 13.26 eV, where that polarisation's ε₁ rises through zero and ε₂, with the free electrons' part, is 0.32.", "For light polarised across c, the ε₂ of the transitions between bands is already over 1 at 0.3 eV, the lowest energy that is looked at, so no onset is given. A clear window, in which it stays under 1 just above the plasmon, is looked for only where the plasmon lies under 5 eV.", "At 633 nm, by axis, ε is −7.2 + 24i across c and 11 + 19i along c. Depending on the polarisation, it reflects 63% across c and 48% along c, a contrast of 15 points.", "The absorption of a small sphere of it in water has no strong, clear peak between 0.5 and 5 eV, but rises to 85 μm² per μm³ by 5 eV. The sphere's plasmon needs ε₁ near −3.5 and a small ε₂.", "From 1.51 eV to 2.99 eV, ε₁ is negative for one polarisation and positive for another, and that is the widest of several such stretches. But to count as hyperbolic it has to be larger in size than ε₂ in both, and no such range is 0.05 eV wide. Within that stretch it comes nearest at 2.12 eV, where ε is −7.7 + 22i across c and 11 + 23i along c."]}, "run_times": {"this_property": ["r²SCAN single point with independent-particle optics (13 atoms, 256 k-points, 128-point k-mesh for the optics, 175 bands, k·p interpolation between the k-points): 2.1 min on 4 vCPUs (AMD EPYC)."]}}